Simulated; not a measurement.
{"formula": "BaPdAgIn", "space_group": "R3m", "property": "optical response and colour of a metal", "method": {"name": "r²SCAN", "program": "dft", "known_error": "In our tests on 21 metals, its reflectance near 633 nm missed the measured one by 4 percentage points in the median, but by 19 to 28 in copper, TiN and AuAl₂, and in an earlier test by 38 in VN."}, "notes": ["The spectrum is that of independent particles, without local fields or spin–orbit coupling. The free electrons' damping isn't calculated, but taken as 0.1 eV. The transitions between bands are smeared by 0.1 eV, and their lifetimes, which would smooth peaks and dips, are left out.", "A reflectance is a flat surface's at normal incidence, and the colour is that of its mirror reflection in daylight. They and ε are means over polarisations. The film is free-standing and has that mean ε, and the sunlight is AM1.5G. The sphere is far smaller than the wavelength, and a value for a range is a mean over photon energy.", "r²SCAN puts the filled d bands of Ag too high, so any transitions from them begin too low, in a true metal by some tenths of an eV.", "The lowest plasmon is taken as the first energy at which ε₁ rises through zero with an ε₂ under 2, or under 5 if that zero is sharp. The strongest peak of energy loss can lie far higher. Over 8 eV ε₁ often grazes zero, so the plasmon can be many eV wide, and another zero could have counted. Its energy hasn't been tested against measurement."], "values": {"unscreened_plasma_energy_of_free_electrons_eV": 4.92, "least_unscreened_plasma_energy_over_polarisations_eV": 2.41, "polarisation_of_plasmon_and_onset": "across c", "lowest_plasmon_eV": 8.01, "interband_onset_eV": null, "reflectance_percent": {"450 nm": 44, "550 nm": 53, "633 nm": 56, "650 nm": 59}, "permittivity_at_633_nm": {"ε1": -4.2, "ε2": 6.3}, "interband_ε2": {"0.5 eV": 67, "0.75 eV": 32, "1 eV": 16, "1.25 eV": 10, "1.5 eV": 7.1, "2 eV": 6.1, "3 eV": 4.8, "5 eV": 4.0}, "plasmonic_quality_−ε1/ε2_at_633_nm": 0.67, "colour_CIELAB": {"L*": 77, "a*": 2, "b*": 9, "C*": 9}, "sunlight_absorbed_by_an_opaque_piece_percent": 38, "daylight_through_a_10_nm_film_percent": 53, "width_of_hyperbolic_range_eV": 0.0, "absorption_of_a_small_sphere_in_water_um2_per_um3": {"400 to 700 nm": 37, "700 to 1350 nm": 6.4}, "mean_interband_ε2_from_800_to_2500_nm": 21}, "structure": {"cell": {"a": 4.754, "c": 16.795}, "sites": [["Ba", "3a", 0, 0, 0], ["Pd", "3a", 0, 0, 0.1926], ["Ag", "3a", 0, 0, 0.8036], ["In", "3a", 0, 0, 0.5126]], "relaxed_in": "r²SCAN", "starting_structure": "a calculated one from the Alexandria database"}, "ground_state": {"method": "r²SCAN", "program": "dft", "energy_above_hull_meV_per_atom": 40, "magnetic_order": "none"}, "notes_on_the_results": {"notes": ["The free electrons' plasma energy is 4.92 eV (5.8 across c and 2.4 along c). The plasmon is given for light polarised across c, where the crystal conducts best. That polarisation's ε₁ first rises through zero at 3.45 eV, but with an ε₂ of 3.5 that is too damped to count as a plasmon. With such a loss a zero counts only if its width is under a fifth of its energy, and this one's width is 1.00 eV. The lowest zero that is sharp, or has little loss, is the plasmon at 8.01 eV.", "Up to 8 eV, the mean ε₂ of the transitions between bands has local peaks of 7.3 at 4.2 eV and 3.7 at 6.8 eV. For light polarised across c, the ε₂ of the transitions between bands is already over 1 at 0.3 eV, the lowest energy that is looked at, so no onset is given. A clear window, in which it stays under 1 just above the plasmon, is looked for only where the plasmon lies under 5 eV.", "At 633 nm, by axis, ε is −7.7 + 5.7i across c and 2.8 + 7.4i along c. Depending on the polarisation, it reflects 69% across c and 32% along c, a contrast of 37 points.", "Between 0.5 and 5 eV, a small sphere of it in water absorbs with its most prominent peak at 3.20 eV, where its cross-section for each volume is 60 μm² per μm³ and ε is −1.8 + 3.7i for the polarisation that absorbs most. By 5 eV that cross-section has risen further, to 88. The sphere's plasmon needs ε₁ near −3.5 and a small ε₂.", "From 1.49 eV to 3.44 eV, ε₁ is negative for one polarisation and positive for another, and that is the widest of several such stretches. But to count as hyperbolic it has to be larger in size than ε₂ in both, and no such range is 0.05 eV wide. Within that stretch it comes nearest at 2.12 eV, where ε is −6.8 + 5.8i across c and 3.7 + 7.6i along c."]}, "run_times": {"this_property": ["r²SCAN single point with independent-particle optics (4 atoms, 675 k-points, 72 bands, k·p interpolation between the k-points): 52 s on 4 vCPUs (AMD EPYC)."]}}